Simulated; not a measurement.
{"formula": "Co5Si", "space_group": "Pmmn", "property": "magnetic ground state among collinear orders", "method": {"name": "r²SCAN", "program": "dft", "known_error": "On metals of V to Ni other than oxides and halides in our tests, it told rightly whether a magnet has a net moment or is an antiferromagnet in 82 of 96, made strong magnets' net moments 14% too large on average, and gave moments to 13 of 22 that have no magnetic order. Its competing phases and elements may have used any of our builds. Put on one zero, their energies agreed within 0.13 meV per atom in nine of ten, but about one magnetic run in fifty ended in another state."}, "notes": ["The moments are spins alone, and a site's is that within a sphere whose radius is about 0.4 of its atom's shortest bond.", "A label such as Co1 counts that element's sites, in the structure's order.", "Moments that are too large can reverse the polarisation's sign, as they do in iron.", "r²SCAN puts the magnetic metals Cr, Fe and Co too low in energy beside many of their compounds, so one that has been made can seem unstable, most of all where that element is among its competing phases.", "In our tests r²SCAN made most magnetic metals' net moments too large, a few by over half. A weak moment can be several times too large, and even a large one may not be real."], "caution": "Some of these results are doubtful; see the notes after them.", "values": {"magnetic_order": "ferromagnetic", "kind_of_order_is_decided_in_this_method": true, "net_moment_μB_per_formula_unit": 8.24, "magnetisation_T": 1.48, "site_moments_μB": {"Co1": 1.7, "Co2": 1.81, "Co3": 1.69, "Si": -0.04}, "spin_polarisation_at_fermi_level_percent": -58, "list_of_orders": [{"order": "parallel spins", "energy_meV_per_magnetic_atom": 0}, {"order": "spins opposed in none of the Co2–Co3 pairs at 2.45 Å, none of the Co2–Co2 pairs at 2.46 Å, none of the Co1–Co2 pairs at 2.47 Å and 2/3 of the Co3–Co3 pairs at 2.48 Å", "energy_meV_per_magnetic_atom": 63}, {"order": "spins opposed in all of the Co2–Co3 pairs at 2.45 Å, all of the Co2–Co2 pairs at 2.46 Å, none of the Co1–Co2 pairs at 2.47 Å and none of the Co3–Co3 pairs at 2.48 Å", "energy_meV_per_magnetic_atom": 140}]}, "structure": {"origin_choice": 2, "cell": {"a": 3.558, "b": 7.406, "c": 4.933}, "sites": [["Co", "2a", 0.25, 0.25, 0.135], ["Co", "4e", 0.25, 0.5825, 0.1193], ["Co", "4e", 0.25, 0.5823, 0.6229], ["Si", "2a", 0.25, 0.25, 0.6328]], "relaxed_in": "r²SCAN", "starting_structure": "a calculated one from the Alexandria database"}, "ground_state": {"method": "r²SCAN", "program": "dft", "energy_above_hull_meV_per_atom": 72}, "notes_on_the_results": {"notes": ["By their coarse meshes of k-points, the list's energies can be several meV off.", "The polarisation is averaged over about 0.1 eV, and is negative since it favours the minority spin.", "This is the lowest state found from 34 collinear starts. The list's distances and energies, per Co, are from rougher runs with fewer k-points, on the structure relaxed from parallel spins. With the two compared states relaxed and with the full k-points, the best other state lies 52 meV per Co higher. The list leaves out further states, from +150 up."]}}